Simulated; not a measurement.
{"formula": "CsLuSe2", "space_group": "P6_3/mmc", "property": "effective masses", "method": {"name": "r²SCAN+rVV10 without spin–orbit coupling or phonons, as the bare bands' conductivity masses, averaged over each edge's carriers at 300 K", "program": "The DFT code and BoltzTraP2 26.3.1", "known_error": "In our tests against HSE06 with spin–orbit coupling, r²SCAN's mean masses were 8% off for the electrons of 12 semiconductors and 13% off for the holes of nine, which were mostly too light."}, "notes": ["A carrier's mass is the harmonic mean over directions.", "The distance to the next band is the least at one k-point, among the states within 0.1 eV of the edge.", "Spin–orbit coupling splits a degenerate valence top, and can make the holes' density-of-states mass lighter.", "The remaining notes are on the crystal's structure and ground state.", "The gap in r²SCAN+rVV10 is typically 20 to 30% too narrow, by our tests."], "values": {"electron_mass_mₑ": 0.45, "electron_masses_by_direction_mₑ": {"in the ab plane": 0.42, "along c": 0.52}, "electron_density_of_states_mass_mₑ": 1.1, "effective_density_of_conduction_states_at_300_K_per_cm3": 2.8e+19, "conduction_bottom_at": "M", "distance_to_the_next_conduction_band_eV": 0.33, "hole_mass_mₑ": 0.83, "hole_masses_by_direction_mₑ": {"in the ab plane": 0.56, "along c": 40}, "hole_density_of_states_mass_mₑ": 3.0, "effective_density_of_valence_states_at_300_K_per_cm3": 1.3e+20, "valence_top_at": "Γ", "distance_to_the_next_valence_band_eV": 0.0}, "structure": {"cell": {"a": 4.127, "c": 16.556}, "sites": [["Cs", "2c", "1/3", "2/3", 0.25], ["Lu", "2a", 0, 0, 0], ["Se", "4f", "1/3", "2/3", 0.5921]], "relaxed_in": "r²SCAN+rVV10", "starting_structure": "a calculated one, made by putting other elements into a structure from the Materials Project or the Crystallography Open Database and relaxing it with the learned potential PET-OMat"}, "ground_state": {"method": "r²SCAN+rVV10", "program": "dft", "energy_above_hull_meV_per_atom": 0, "magnetic_order": "none"}, "notes_on_the_results": {"notes": ["Four bands meet at the valence top, to within 5 meV."]}, "run_times": {"this_property": ["r²SCAN+rVV10 single point with band energies, 2 runs (8 atoms, 72 k-points): 11 s (bands at 1 k-point) and 17 s (bands at 28 k-points) on 4 vCPUs (Intel Xeon).", "r²SCAN+rVV10 single point with band energies, 5 runs (8 atoms, 72 k-points): from 11 s (bands at 171 k-points) to 13 s (bands at 320 k-points) on 16 vCPUs (Intel Xeon), summing to 60 s.", "BoltzTraP2, band interpolation and Boltzmann transport (8 atoms, 7 bands, 347 irreducible k-points): 30 s on 4 vCPUs (AMD EPYC).", "Together these used 20 vCPU-minutes."]}}